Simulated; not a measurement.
{"formula": "BiMoO4", "space_group": "Cmcm", "property": "surface energy and work function", "of": {"face": "(0 1 0)", "termination": "half a plane of O, with MoO at 1.28 Å beneath it as cut"}, "method": {"name": "r²SCAN on a slab", "program": "dft", "known_error": "In our r²SCAN tests, work functions were 0.2 eV too low on average and up to 0.7 (37 faces of 16 crystals), and five elements' mean surface energies within 21% of measurement; compounds' are untested."}, "notes": ["The surface stress is rough: in our test on one face of a metal, it went from 0.8 to 1.9 N/m with the mesh and the thickness.", "The cut leaves half of one plane on each side, and a face that ends in a whole plane can have very different values.", "The cut breaks 9.3 Mo–O (1.87 Å) bonds per nm², for the two new faces together.", "The slab's atoms weren't shaken in DFT, so any distortion that orders the orbitals at the face may have been missed. In our tests with a U on six faces whose ions have a choice of orbitals, shaking lowered two surface energies, by 12 and 23%.", "The slab is bare and stoichiometric. A learned potential (PET-OMat) chose its cut and starting positions, from which r²SCAN relaxed it, with its middle held. A reconstruction may have been missed, and no other thickness was tried.", "The values leave out spin–orbit coupling."], "caution": "Some of these results are doubtful; see the notes after them.", "structure": {"cell": {"a": 3.85, "b": 15.092, "c": 5.593}, "sites": [["Bi", "4c", 0, 0.308, 0.25], ["Mo", "4c", 0, 0.0823, 0.25], ["O", "4a", 0, 0, 0], ["O", "4c", 0, 0.5872, 0.25], ["O", "8f", 0, 0.1872, 0.0162]], "relaxed_in": "r²SCAN", "starting_structure": "a calculated one from the Alexandria database", "slab": {"atoms": 24, "thickness_A": 15.1, "surface_cell": {"a": 3.85, "b": 5.59, "gamma": 90.0}}}, "values": {"surface_energy_J_per_m2": 1.24, "work_function_eV": 5.64, "tensile_surface_stress_averaged_over_directions_N_per_m": -2.3, "outer_atoms_move_out_from_slab_middle_A": {"O": 0.3}}, "ground_state": {"method": "r²SCAN", "program": "dft", "energy_above_hull_meV_per_atom": 8, "magnetic_order": "none"}, "notes_on_the_results": {"notes": ["Relaxing moves O atoms by up to 1.4 Å, so the values are of a face that has rearranged, and may no longer end as it was cut.", "Relaxed in a learned potential, the crystal itself gains a little by distorting, which may have lowered this surface energy by up to 0.05 J/m².", "In r²SCAN+U (U = 2.7 eV on Mo) the crystal is a metal. Here it's relaxed and cut without the U, which our slabs keep only for closed shells, or for magnets with a clear gap. The slab's d or f electrons may still have settled in other orbitals than the crystal's, which isn't checked directly."]}, "run_times": {"this_property": ["The learned potential PET-OMat, first guess at the structure, which DFT may not use (12 atoms): 9 s on 4 vCPUs (AMD EPYC).", "The learned potential PET-OMat, screening and relaxations of candidate slabs, 4 runs: from 89 s (at most 112 atoms, 1 face) to 9.7 min (at most 112 atoms, 13 faces) on 16 vCPUs (AMD EPYC), summing to 17 min.", "r²SCAN relaxation in a fixed cell (120 atoms, 12 k-points, cell with vacuum, 10 steps): 11 s on one H100 GPU.", "r²SCAN relaxation in a fixed cell, 2 runs (cell with vacuum): 40 s (24 atoms, 70 k-points, 12 steps) and 83 s (72 atoms, 21 k-points, 8 steps) on 16 vCPUs (AMD EPYC).", "r²SCAN single point (120 atoms, 24 k-points, cell with vacuum): 9 s on one H100 GPU.", "r²SCAN single point (12 atoms, 1,392 k-points): 3.7 min on 4 vCPUs (Intel Xeon 6975P-C).", "r²SCAN single point, 4 runs: from 17 s (12 atoms, 1,350 k-points) to 81 s (72 atoms, 40 k-points, cell with vacuum) on 16 vCPUs (AMD EPYC), summing to 2.8 min.", "Together these used 6.0 vCPU-hours and 20 s of an H100.", "These runs were for 3 cuts of its faces together."]}}